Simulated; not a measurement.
{"formula": "AlP0.923N0.077", "space_group": "F-43m", "property": "random alloy", "of": {"alloy": "AlP1-xNx", "x": 0.077}, "method": {"name": "r²SCAN on a special quasirandom cell of 130 atoms, at 0 K and without the entropy of mixing; the gap is HSE06's without spin–orbit coupling, self-consistent on one k-point, plus what a dense mesh adds in the end members, and with degenerate band edges averaged", "program": "The DFT code, and icet 4.0 for the arrangement", "known_error": "In our tests on 14 alloys of tetrahedral semiconductors, the gap (with spin–orbit coupling, where that was calculated) was on average 0.2 eV narrower than the measured one (mostly at low temperature); and two nitrides' bowing was on average 0.4 eV too small."}, "notes": ["The gap with spin–orbit coupling is HSE06's, less the 0.02 eV that the coupling takes from the end members' gaps in r²SCAN, in proportion.", "In our tests two codes' mixing energies differed by up to 1.3 meV per atom, which here would be 0.04 eV in the interaction parameter.", "The distances are means over each shared site's 4 nearest atoms.", "The formation energy is relative to fcc Al, black P (measured enthalpies usually start from red P or else from white P, which lies higher) and N₂ molecules.", "Our list of phases has no other structure of this formula, so none was compared."], "values": {"band_gap_eV": 2.15, "band_gap_with_spin_orbit_eV": 2.13, "gap_type": "indirect", "valence_top_at": "Γ", "conduction_bottom_at": "X", "bowing_at_this_x_eV": 4.43, "end_members_gaps_in_this_structure_eV": {"AlP": 2.29, "AlN": 4.55}, "mixing_energy_meV_per_atom": 57.9, "interaction_parameter_eV_per_shared_site": 1.632, "formation_energy_eV_per_atom": -0.754, "density_g_per_cm3": 2.41, "volume_Å3_per_atom": 19.53, "volume_above_vegards_law_percent": -0.5, "mean_nearest_neighbour_distances_Å": {"Al–P": 2.37, "Al–N": 2.0}}, "structure": {"cell": {"a": 5.386}, "sites": [["Al", "4a", 0, 0, 0], [{"P": 0.923, "N": 0.077}, "4c", 0.25, 0.25, 0.25]], "relaxed_in": "r²SCAN", "starting_structure": "one between the relaxed AlP and AlN, both begun in the structure of AlP, which is a measured one from the Crystallography Open Database"}, "ground_state": {"method": "r²SCAN", "program": "dft", "energy_above_hull_meV_per_atom": 60}, "notes_on_the_results": {"notes": ["The structure is the supercell's average, in AlP's symmetry, and the atoms lie up to 0.46 Å from its sites. A learned potential took the relaxation's first steps, and DFT finished it."]}, "run_times": {"this_property": ["The learned potential PET-MAD, first guess at the structure, which DFT may not use, 2 runs (2 atoms): 9 to 13 s each on 4 vCPUs.", "r²SCAN single point, 7 runs (2 atoms): from 3 s (6×6×6 k-mesh, spin-polarised) to 10 s (520 k-points) on 4 vCPUs, summing to 39 s.", "r²SCAN relaxation, 3 runs (2 atoms): from 3 s (6×6×6 k-mesh, 4 steps) to 4 s (6×6×6 k-mesh, 5 steps) on 4 vCPUs, summing to 11 s.", "r²SCAN relaxation (130 atoms, 2×2×2 k-mesh, 4 steps): 61 s on 16 vCPUs (AMD EPYC).", "r²SCAN single point with band energies, 9 runs (2 atoms): from 3 s (6×6×6 k-mesh, bands at 27 k-points) to 6 s (65 k-points, bands at 3 k-points) on 4 vCPUs, summing to 36 s.", "r²SCAN single point with band energies (130 atoms, 1 k-point, bands at 4 k-points): 33 s on 16 vCPUs (AMD EPYC).", "The learned potential PET-MAD, relaxations of the shaken end members, with the choice of their supercell (130 atoms): 42 s on 4 vCPUs (Intel Xeon).", "HSE06 single point with band energies, 4 runs (2 atoms, bands at 3 k-points): from 5 s (6×6×6 k-mesh) to 6 s (65 k-points) on 16 vCPUs (AMD EPYC), summing to 22 s.", "icet and the learned potential PET-MAD, search for a special quasirandom structure, and its relaxation to start DFT from (130 atoms): 45 s on 4 vCPUs (Intel Xeon).", "r²SCAN+SOC single point with band energies, 2 runs (2 atoms, 65 k-points, bands at 3 k-points): 5 to 7 s each on 4 vCPUs (AMD EPYC).", "HSE06 single point with unfolded bands (130 atoms, 1 k-point, bands at 2 k-points): 26 min on 16 vCPUs (AMD EPYC).", "Together these used 7.7 vCPU-hours.", "Its runs, timed or not, include those on its pure end members."]}}